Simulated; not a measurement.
{"formula": "Y3RhPt2", "space_group": "Cmmm", "property": "optical response and colour of a metal", "method": {"name": "r²SCAN", "program": "dft", "known_error": "In our tests on 21 metals, its reflectance near 633 nm missed the measured one by 4 percentage points in the median, but by 19 to 28 in copper, TiN and AuAl₂, and in an earlier test by 38 in VN."}, "notes": ["The spectrum is that of independent particles, without local fields or spin–orbit coupling. The free electrons' damping isn't calculated, but taken as 0.1 eV. The transitions between bands are smeared by 0.1 eV, and their lifetimes, which would smooth peaks and dips, are left out.", "A reflectance is a flat surface's at normal incidence, and the colour is that of its mirror reflection in daylight. They and ε are means over polarisations. The film is free-standing and has that mean ε, and the sunlight is AM1.5G. The sphere is far smaller than the wavelength, and a value for a range is a mean over photon energy.", "The lowest plasmon is taken as the first energy at which ε₁ rises through zero with an ε₂ under 2, or under 5 if that zero is sharp. The strongest peak of energy loss can lie far higher. Over 8 eV ε₁ often grazes zero, so the plasmon can be many eV wide, and another zero could have counted. Its energy hasn't been tested against measurement."], "values": {"unscreened_plasma_energy_of_free_electrons_eV": 6.07, "least_unscreened_plasma_energy_over_polarisations_eV": 5.99, "polarisation_of_plasmon_and_onset": "none, as they are those of the mean ε", "lowest_plasmon_eV": 10.7, "interband_onset_eV": null, "reflectance_percent": {"450 nm": 38, "550 nm": 47, "633 nm": 54, "650 nm": 56}, "permittivity_at_633_nm": {"ε1": -4.7, "ε2": 9.9}, "interband_ε2": {"0.5 eV": 41, "0.75 eV": 21, "1 eV": 13, "1.25 eV": 11, "1.5 eV": 11, "2 eV": 9.3, "3 eV": 6.0, "5 eV": 11}, "plasmonic_quality_−ε1/ε2_at_633_nm": 0.48, "colour_CIELAB": {"L*": 75, "a*": 0, "b*": 11, "C*": 11}, "sunlight_absorbed_by_an_opaque_piece_percent": 38, "daylight_through_a_10_nm_film_percent": 42, "width_of_hyperbolic_range_eV": 0.0, "absorption_of_a_small_sphere_in_water_um2_per_um3": {"400 to 700 nm": 28, "700 to 1350 nm": 7.0}, "mean_interband_ε2_from_800_to_2500_nm": 17}, "structure": {"cell": {"a": 4.892, "b": 14.68, "c": 6.928}, "sites": [["Y", "4k", 0, 0, 0.2482], ["Y", "8n", 0, 0.3324, 0.2475], ["Rh", "4i", 0, 0.1691, 0], ["Pt", "2b", 0.5, 0, 0], ["Pt", "2c", 0.5, 0, 0.5], ["Pt", "4j", 0, 0.1654, 0.5]], "relaxed_in": "r²SCAN", "starting_structure": "a calculated one from the Alexandria database"}, "ground_state": {"method": "r²SCAN", "program": "dft", "energy_above_hull_meV_per_atom": 51, "magnetic_order": "none"}, "notes_on_the_results": {"notes": ["The free electrons' plasma energy is 6.07 eV (6.1 along a, 6.0 along b and 6.1 along c). The mean ε₁ first rises through zero at 2.85 eV, but with an ε₂ of 6.5 that is too damped to count as a plasmon. The lowest zero that is sharp, or has little loss, is the plasmon at 10.70 eV.", "Up to 8 eV, the mean ε₂ of the transitions between bands has a local peak of 12 at 5.2 eV. It is already over 1 at 0.3 eV, the lowest energy that is looked at, so no onset is given. A clear window, in which it stays under 1 just above the plasmon, is looked for only where the plasmon lies under 5 eV.", "At 633 nm, depending on the polarisation, it reflects 53% along a, 53% along b and 57% along c, a contrast of 3 points by the unrounded values.", "Between 0.5 and 5 eV, a small sphere of it in water absorbs with its most prominent peak at 2.83 eV, where its cross-section for each volume is 36 μm² per μm³ and ε is 0.04 + 6.3i for the polarisation that absorbs most. The sphere's plasmon needs ε₁ near −3.5 and a small ε₂."]}, "run_times": {"this_property": ["r²SCAN single point with independent-particle optics (12 atoms, 270 k-points, 135-point k-mesh for the optics, 221 bands, k·p interpolation between the k-points): 3.1 min on 4 vCPUs (AMD EPYC)."]}}